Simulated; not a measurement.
{"formula": "BeI2", "space_group": "Ibam", "property": "point defect", "of": {"defect": "Li on Be's site"}, "method": {"name": "r²SCAN+rVV10 supercell at one k-point, searched from several starting structures in PBEsol, corrected for its size, and set against HSE06's band edges", "program": "VASP 6.6.1, with our DFT code for the band edges and the permittivity, and pydefect 0.10.1 for the correction", "known_error": "Twenty-four acceptors' levels were 0.26 eV from measured ones on average, and mostly too deep, and localised holes were up to 0.8 eV too deep; formation energies were 0.5 eV off for Schottky and Frenkel pairs, nearly all in halides, and a like calculation of neutral oxygen vacancies was 0.8 eV off."}, "notes": ["Charges from +3 to −1 were calculated, in a supercell of 48 atoms whose images lie 12.0 Å apart. There, at one mean-value k-point, away from Γ, VASP relaxed 14 defect structures with PBEsol, and then, with r²SCAN+rVV10, the best at each charge that the defect held. A relaxation stops, often at its first step in the second functional, once it is predicted to gain under 4 meV more in the first or 8 meV in the second, and that gain is counted. One that runs out of steps may have up to 50 meV left. The size correction (after Kumagai and Oba) uses a static permittivity of 4.0 to 6.1 by axis.", "The remaining notes are on the crystal's structure and ground state.", "A real form can lie above another if it is made at high pressure or temperature. DFT can also misrank two forms, as r²SCAN puts rutile above anatase, and hcp Co above bcc.", "The gap of a halide in r²SCAN+rVV10 is typically 25 to 35% too narrow, by our tests.", "With spin–orbit coupling a gap in r²SCAN+rVV10 is usually too narrow, so it needn't be nearer the real one than the gap without."], "caution": "Some of these results are doubtful; see the notes after them.", "structure": {"cell": {"a": 5.985, "b": 11.329, "c": 6.01}, "sites": [["Be", "4a", 0, 0, 0.25], ["I", "8j", 0.224, 0.1186, 0]], "relaxed_in": "r²SCAN+rVV10", "starting_structure": "a measured one from the Crystallography Open Database"}, "values": {"host_band_gap_eV": 4.78, "stable_charges": [0, -1], "further_charges_may_be_stable": true, "transition_levels": [{"charges": "0/-1", "above_valence_band_eV": 1.27, "below_conduction_band_eV": 3.51, "kind": "hole localised at the defect"}], "formation_energy_with_fermi_level_at_valence_band_top_eV": {"0": 1.57, "-1": 2.84}, "formation_energy_with_fermi_level_in_mid_gap_eV": 0.45, "growth_for_these_energies": {"chemical_potentials_from_elements_at_0_K_eV": {"Li": -1.77, "Be": 0.0}, "in_equilibrium_with": ["elemental Be", "solid LiI from the Materials Project"]}, "unpaired_electrons": {"0": 1, "-1": 0}, "capture_of_a_carrier": {"charge_before": 0, "captures": "electron", "zero_phonon_line_eV": 3.51, "relaxation_energy_eV": 0.71, "mean_phonon_energy_meV": 29, "huang_rhys_factor": null, "classical_barrier_to_nonradiative_capture_eV": 2.76, "emission_peak_if_radiative_eV": 2.8, "emission_width_at_300_K_eV": 0.47}}, "ground_state": {"method": "r²SCAN+rVV10", "program": "our DFT code", "energy_above_hull_meV_per_atom": 13, "magnetic_order": "none"}, "notes_on_the_results": {"notes": ["Aligned by the mean electrostatic potential, HSE06's valence-band top lies 0.38 eV below r²SCAN+rVV10's, and its conduction-band bottom 0.19 eV above r²SCAN+rVV10's, whose gap is 4.21 eV with the supercell's settings. These values leave out spin–orbit coupling, which narrows the ground state's gap by 0.34 eV. Unless it is said below, a deep level stays put while those edges move, so its depth changes by that edge's shift.", "At the level (0/−1) the hole is localised on a pair of I that were 3.97 Å apart. Its energy is taken from the orbital that it empties, in the distorted cell with that orbital filled, since r²SCAN would spread it out, and moves with the valence-band top from r²SCAN to HSE06. It isn't known whether the defect can turn positive, since no starting structure put a second hole into the first one's distortion.", "At a charge of −1, it has 4 I at 2.65 Å and 2 Be at 2.99 Å, where Be had 4 I at 2.42 Å and 2 Be at 3.01 Å. At a charge of 0 the defect has the localised hole. It is shared by two I, which close from 3.97 to 3.38 Å and hold 51% and 37% of its orbital.", "By these energies the crystal can't form from I₂ at 1000 K and 1 bar (−1.06 eV for I), so the growth that needs the least of that gas is taken, whether or not it is the best.", "At a charge of 0 the defect can capture an electron from the conduction-band bottom, which frees 3.51 eV. The atoms then move, by 8.7 amu^½ Å in mass-weighted distance, and give 0.71 eV to phonons, so the emission peaks at 2.80 eV. Of that relaxation, 0.09 eV is the correction for the cell's size, mostly for the ions' polarisation beyond it. The motion and its forces are only those within the cell. By the forces that set off that motion, the phonons' mean energy is 29 meV, and so the Huang–Rhys factor is 25. That makes the band 0.34 eV wide at half its height in the cold, and 0.47 eV at 300 K. The two states' parabolas cross 2.8 eV up, which is the classical barrier to capture without light. Any error in HSE06's gap passes into these energies. Stiff modes rule the phonons' mean energy, and far softer ones the atoms' motion, so that Huang–Rhys factor can't be trusted. In our tests in GaN, this method's emission peaks were 0.15 to 0.9 eV too low.", "By this method a hole also traps itself in the perfect crystal, by 0.20 eV, so no more than the rest of its depth binds it to the defect.", "With the Fermi level less than 1.94 eV below the conduction-band bottom its energy is below zero, so it would form until it had pushed the Fermi level back.", "Only the nearest neighbours are listed, so longer bonds may be left out. HSE06 often makes so wide a gap too narrow, by a few tenths of an eV or, in the widest, by over 2 eV, so levels may lie further from one edge or both than is given, and one just inside the true gap may be missed. The edges' error also passes into the formation energies of charged states, and of those with a shallow or localised carrier.", "The remaining notes are on the crystal's structure and ground state.", "The crystal lies 13 meV per atom above another structure of this formula, a measured one (COD 1526855) in space group I4_1/acd."]}, "run_times": {"this_property": ["Our DFT code, r²SCAN single point, 2 runs (6 atoms): 6 s (48 k-points) and 10 s (200 k-points) on 4 vCPUs (AMD EPYC).", "Our DFT code, r²SCAN single point with band energies, 3 runs (6 atoms, 48 k-points): from 6 s (bands at 11 k-points) to 11 s (bands at 77 k-points) on 4 vCPUs (AMD EPYC), summing to 24 s.", "Our DFT code, HSE06 single point with band energies (6 atoms, 32 k-points, bands at 4 k-points): 47 s on 16 vCPUs (Intel Xeon).", "Our DFT code, r²SCAN single point with band energies (6 atoms, 5×5×5 k-mesh, bands at 4 k-points): 6 s on 4 vCPUs (Intel Xeon).", "Our DFT code, r²SCAN DFPT Γ-point phonons, permittivity and Born charges with their ground state (6 atoms, 48 k-points, further k-points of its own for the field's response): 17 s on 16 vCPUs (Intel Xeon).", "pydefect, finite-size charge corrections, 22 runs: 1 to 6 s each on 4 vCPUs (AMD EPYC), summing to 54 s.", "Its runs, timed or not, include those on the perfect crystal, and any on an element, but not those behind its hull of competing phases."]}}